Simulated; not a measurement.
{"formula": "Rb2MoO2F4", "space_group": "Ama2", "property": "spin–orbit splittings at the band edges", "method": {"name": "r²SCAN with spin–orbit coupling", "program": "dft", "known_error": "In our tests on 11 semiconductors with no atom heavier than tellurium, r²SCAN's split-off energies were typically 5% under the measured ones (in Carrier and Wei, arXiv:cond-mat/0403409), while its gaps are usually too narrow, and its spin splittings have had only one test against measurement (Sakano et al., arXiv:1205.3005)."}, "notes": ["The bands, and so the gap, were made self-consistent with spin–orbit coupling, with no atom moved.", "Coordinates of k are in the reciprocal axes of the conventional cell.", "The remaining notes are on the crystal's structure and ground state.", "In a wide-gap oxide of Ti, V, Nb, Ta, Mo or W, the gap in r²SCAN is typically 0 to 15% below the measured edge of absorption, by our tests."], "structure": {"cell": {"a": 7.06, "b": 14.106, "c": 6.044}, "sites": [["Rb", "4b", 0.25, 0.0475, 0], ["Rb", "4b", 0.25, 0.2282, 0.4877], ["Mo", "4b", 0.25, 0.385, 0.0106], ["O", "8c", 0.0619, 0.3839, 0.1918], ["F", "4b", 0.25, 0.018, 0.458], ["F", "4b", 0.25, 0.2475, 0.974], ["F", "8c", 0.0694, 0.378, 0.7449]], "relaxed_in": "r²SCAN", "starting_structure": "a calculated one from the Materials Project"}, "values": {"r²SCAN_gap_without_the_coupling_eV": 3.88, "r²SCAN_gap_with_the_coupling_eV": 3.87, "valence_top_at": "zone-boundary point k = (0, 1, 0)", "conduction_bottom_at": "near k = (0.03, 0, 0.56)", "valence_spin_splitting_meV": 0, "valence_spin_splitting_coefficient_α_eV_Å": "under 0.05", "conduction_spin_splitting_meV": 3}, "ground_state": {"method": "r²SCAN", "program": "dft", "energy_above_hull_meV_per_atom": 0, "magnetic_order": "none"}, "notes_on_the_results": {"notes": ["Without the coupling, neither edge is a threefold level that lies clear of the other bands, so no split-off energy is given.", "Spins at the valence edge: the band's two branches lie within 1 meV of each other. Near the zone-boundary point k = (0, 1, 0) they have no splitting that is linear in k, or one with a coefficient under 0.05 eV Å. The fit gives about 0.008, which is too small to be resolved here.", "Spins at the conduction edge: the band's two branches lie 2.8 meV apart. The edge is a valley away from the k-points at which time reversal makes them meet, so it has no linear coefficient. Of such points the band comes nearest to the edge at the zone-boundary point k = (0, 0.5, 0.5), 4.0 meV higher, near which its branches part by 2αk, with α of 0.06 eV Å along [1 0 0] and next to nothing across it."]}, "run_times": {"this_property": ["r²SCAN+SOC single point with band energies (18 atoms, 36 k-points, with a search for the band edges over many further k-points): 1.7 min on 16 vCPUs (Intel Xeon)."]}}